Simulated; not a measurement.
{"formula": "BaSb2Xe5F22", "space_group": "Fmmm", "property": "elastic stiffness", "method": {"name": "r²SCAN, from the stresses under strains of about 1% with the atoms relaxed, at 0 K", "program": "dft", "known_error": "In our tests of r²SCAN on semiconductors and insulators without moments, the bulk modulus was typically 6% from the measured one (167 crystals), and the shear modulus 4%, mostly too high (57)."}, "notes": ["The constants are the independent ones, in Voigt's notation, with x along a and y in the plane of a and b.", "The values leave out spin–orbit coupling.", "The remaining notes are on the crystal's structure and ground state.", "The gap of a halide in r²SCAN is typically 25 to 35% too narrow, by our tests."], "caution": "Some of these results are doubtful; see the notes after them.", "structure": {"cell": {"a": 12.271, "b": 13.779, "c": 13.706}, "sites": [["Ba", "4a", 0, 0, 0], ["Sb", "8d", 0.25, 0, 0.25], ["Xe", "4b", 0, 0, 0.5], ["Xe", "8c", 0, 0.25, 0.25], ["Xe", "8e", 0.25, 0.25, 0], ["F", "8h", 0, 0.3544, 0], ["F", "16m", 0, 0.1787, 0.1215], ["F", "16n", 0.1227, 0, 0.1704], ["F", "16o", 0.1838, 0.1162, 0], ["F", "32p", 0.1857, 0.0971, 0.3284]], "relaxed_in": "r²SCAN", "starting_structure": "a measured one from the Crystallography Open Database"}, "values": {"bulk_modulus_GPa": null, "shear_modulus_GPa": null, "young_modulus_GPa": null, "poisson_ratio": null, "elastically_stable": false, "elastic_constants_GPa": {"C11": 21.5, "C12": 13.6, "C13": 14.3, "C22": 25.9, "C23": 11.8, "C33": 34.8, "C44": 8.7, "C55": 9.7, "C66": -1.6}, "density_g_per_cm3": 4.17}, "ground_state": {"method": "r²SCAN", "program": "dft", "energy_above_hull_meV_per_atom": 0, "magnetic_order": "none"}, "notes_on_the_results": {"notes": ["The crystal is mechanically unstable, and has no moduli: the strain ε₆ lowers its energy. That strain's stiffness is so near zero that a small error could reverse this."]}, "run_times": {"this_property": ["r²SCAN relaxation in a fixed cell for the elastic constants, 7 runs (30 atoms, 45 k-points): from 14 s (1 step) to 47 s (6 steps) on 16 vCPUs (AMD EPYC), summing to 3.9 min."]}}